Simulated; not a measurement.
{"formula": "Fe2AsTe3", "space_group": "Pm", "property": "Bader charges", "method": {"name": "r²SCAN, with Bader's analysis of the density", "program": "our DFT code", "known_error": "In our tests on over 100 crystals, our DFT code's and VASP's mean charges of an element differed by 0.01 e in the median, and by about 0.3 e at most, in perchlorates, where our DFT code's match a calculation with all the electrons."}, "notes": ["Sites are numbered by element in the order of the structure's list, and are given only where an element's atoms differ by 0.05 e or more.", "A Bader charge is not an oxidation state: in a salt it's usually smaller, and in an alloy it also counts how the atoms share the space.", "Our own script averages the atoms' charges, and gives any maximum of the density on a bond between two like atoms of a non-metal or metalloid to those atoms.", "Electrons between the atoms, as in an electride, count as an atom's unless the density has a maximum there.", "The values leave out spin–orbit coupling.", "The remaining notes are on the crystal's structure and ground state.", "r²SCAN can give a metal moments that are too large, or that the real one lacks, and can choose the wrong order."], "structure": {"cell": {"a": 5.206, "b": 3.783, "c": 6.19, "beta": 90.5}, "sites": [["Fe", "1a", 0, 0, 0], ["Fe", "1b", 0.4781, 0.5, 0.4842], ["As", "1a", 0.2081, 0, 0.3459], ["Te", "1a", 0.7947, 0, 0.6218], ["Te", "1b", 0.2741, 0.5, 0.8567], ["Te", "1b", 0.7192, 0.5, 0.1302]], "relaxed_in": "r²SCAN", "starting_structure": "a calculated one from the Open Quantum Materials Database"}, "values": {"mean_charges_e": {"Fe": 0.34, "As": -0.29, "Te": -0.13}, "charges_of_unlike_sites_e": {"Fe1": 0.27, "Fe2": 0.41, "Te1": -0.18, "Te2": -0.11, "Te3": -0.09}, "mean_basin_volumes_Å3": {"Fe": 12.0, "As": 21.4, "Te": 25.5}}, "ground_state": {"method": "r²SCAN", "program": "our DFT code", "energy_above_hull_meV_per_atom": 67, "magnetic_order": "ferrimagnetic"}, "run_times": {"this_property": ["Our DFT code, r²SCAN single point with Bader charges (6 atoms, 704 k-points, spin-polarised): 78 s on 16 vCPUs (AMD EPYC)."]}}